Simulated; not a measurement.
{"formula": "Ni7Pt2Cu", "space_group": "P-1", "property": "orbital make-up of the electronic states", "method": {"name": "r²SCAN, with Löwdin's projections of the states", "program": "our DFT code", "known_error": "In our tests on 61 crystals, our DFT code and VASP agreed within 0.05 eV on a centre and 1 point on a share nine times in ten, but another choice of orbitals often changes a share by 10 to 60% of itself, and typically moves a centre by 0.1 eV, or by 0.3 for an early metal's d and 0.7 for a metal's p."}, "notes": ["Our DFT code projects the states on free atoms' orbitals, made orthogonal by Löwdin's method, and our own script averages over energy, so counts and shares are approximate.", "A shell's centre is the mean energy of the middle 80% of its filled states, over all its element's atoms, and its marks are the means around their 10% and 90% points. Its count includes its share of the bonds, so a formally empty shell has one too.", "Energies are from the Fermi level, and states are counted down to −12 eV. A shell may have gaps between its marks, so its centre is a mean and needn't be a level. Weight in a distant band can pull a mark far out, and the centre too.", "Densities of states are of both spins, and are converged to about 5%, except beside narrow peaks and in dips. Those at the Fermi level are averaged over about 0.1 eV, so beside a steep edge they take in its tail.", "The rest of the states lies in shells that aren't named, such as most elements' outer s, or in no orbital, as between the atoms. Most metals' empty p shells aren't projected on, so their neighbours' counts and shares take in part of that weight.", "These states are calculated without spin–orbit coupling, which would split Pt 5d.", "The remaining notes are on the crystal's structure and ground state.", "r²SCAN can give a metal moments that are too large, or that the real one lacks, and can choose the wrong order."], "values": {"filled_shells": {"Ni 3d": {"electrons_per_atom": 8.8, "centre_eV": -2.18, "lower_mark_eV": -4.3, "upper_mark_eV": -0.7}, "Pt 5d": {"electrons_per_atom": 9.0, "centre_eV": -4.06, "lower_mark_eV": -6.0, "upper_mark_eV": -1.1}, "Cu 3d": {"electrons_per_atom": 9.7, "centre_eV": -3.0, "lower_mark_eV": -4.9, "upper_mark_eV": -1.4}}, "states_at_the_fermi_level_per_eV_per_atom": 0.83, "mean_states_per_eV_per_atom_in_ranges_from_the_fermi_level": {"−1.5 to 0 eV": 1.65, "−0.3 to 0 eV": 0.92, "0 to 0.3 eV": 0.94, "0 to 1.5 eV": 0.61}, "shares_at_the_fermi_level_percent": {"Ni 3d": 75, "Pt 5d": 13, "Cu 3d": 2, "the rest": 10}, "states_at_the_fermi_level_per_eV_per_atom_of_its_element": {"Ni 3d": 0.89, "Pt 5d": 0.52, "Cu 3d": 0.2}}, "structure": {"cell": {"a": 4.397, "b": 4.414, "c": 6.782, "alpha": 108.59, "beta": 102.27, "gamma": 99.85}, "sites": [["Ni", "1a", 0, 0, 0], ["Ni", "2i", 0.2083, 0.4017, 0.3975], ["Ni", "2i", 0.2962, 0.5944, 0.0971], ["Ni", "2i", 0.4102, 0.8038, 0.8059], ["Pt", "2i", 0.1058, 0.2073, 0.7073], ["Cu", "1f", 0.5, 0, 0.5]], "relaxed_in": "r²SCAN", "starting_structure": "a calculated one from the Alexandria database"}, "ground_state": {"method": "r²SCAN", "program": "our DFT code", "energy_above_hull_meV_per_atom": 38, "magnetic_order": "ferromagnetic"}, "notes_on_the_results": {"notes": ["Within 1.5 eV of the Fermi level the density of states, per eV and atom and averaged over about 0.1 eV, is highest (2.57) at −1.15 eV. Within 1.5 eV of the Fermi level it is lowest (0.29) at +1.40 eV."]}, "run_times": {"this_property": ["Our DFT code, r²SCAN single point with density of states (10 atoms, 486 k-points, 2,816-point k-mesh for the density of states, spin-polarised): 4.6 min on 16 vCPUs (AMD EPYC)."]}}